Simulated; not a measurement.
{"formula": "K2BaHg2Se4", "space_group": "C2/m", "property": "Bader charges", "method": {"name": "r²SCAN+rVV10, with Bader's analysis of the density", "program": "our DFT code", "known_error": "In our tests on over 100 crystals, our DFT code's and VASP's mean charges of an element differed by 0.01 e in the median, and by about 0.3 e at most, in perchlorates, where our DFT code's match a calculation with all the electrons."}, "notes": ["Sites are numbered by element in the order of the structure's list, and are given only where an element's atoms differ by 0.05 e or more.", "A Bader charge is not an oxidation state: in a salt it's usually smaller, and in an alloy it also counts how the atoms share the space.", "Our own script averages the atoms' charges, and gives any maximum of the density on a bond between two like atoms of a non-metal or metalloid to those atoms.", "The values leave out spin–orbit coupling.", "The remaining notes are on the crystal's structure and ground state.", "Without spin–orbit coupling, a narrow gap in r²SCAN+rVV10 of a compound of Sb, Te, Hg or Tl can be too wide as well as too narrow."], "structure": {"cell": {"a": 16.826, "b": 4.409, "c": 8.045, "beta": 110.06}, "sites": [["K", "4i", 0.1263, 0, 0.5554], ["Ba", "2a", 0, 0, 0], ["Hg", "4i", 0.3306, 0, 0.0055], ["Se", "4i", 0.2129, 0, 0.2061], ["Se", "4i", 0.4724, 0, 0.2673]], "relaxed_in": "r²SCAN+rVV10", "starting_structure": "a calculated one from the Alexandria database"}, "values": {"mean_charges_e": {"K": 0.83, "Ba": 1.41, "Hg": 0.29, "Se": -0.91}, "charges_of_unlike_sites_e": {"Se1": -0.81, "Se2": -1.01}, "mean_basin_volumes_Å3": {"K": 23.1, "Ba": 26.4, "Hg": 25.7, "Se": 38.8}}, "ground_state": {"method": "r²SCAN+rVV10", "program": "our DFT code", "energy_above_hull_meV_per_atom": 30, "magnetic_order": "none"}, "run_times": {"this_property": ["Our DFT code, r²SCAN+rVV10 single point with Bader charges (9 atoms, 160 k-points): 16 s on 16 vCPUs (Intel Xeon)."]}}